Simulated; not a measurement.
{"step": "H in the O vacancy → the vacancy + H on a nearby anion, in a cell of charge +1", "site": "a vacancy of O", "place": "2.7 Å into the amorphous Al₂O₃ from interface 1, the Ga face, (0001), of Al₀.₂₅Ga₀.₇₅N under Al₂O₃", "stack": "Al₂O₃ on Al₀.₂₅Ga₀.₇₅N(0001)", "series": ["the reactions of one O vacancy (at O234, a vacancy of O) in a stack of Al₂O₃ on Al₀.₂₅Ga₀.₇₅N(0001), by the reagent", "the step H in the O vacancy → the vacancy + H on a nearby anion, in a cell of charge +1, at the O vacancy of amorphous Al₂O₃ in a stack of Al₂O₃ on Al₀.₂₅Ga₀.₇₅N(0001), by its depth at interface 1, the Ga face, (0001), of Al₀.₂₅Ga₀.₇₅N under Al₂O₃"], "model": "The clean cell has 285 atoms and is 11.5 × 11.5 Å in the plane. It repeats 13 Å of Al₀.₂₅Ga₀.₇₅N and 11 Å of amorphous Al₂O₃, with no vacuum. The cell is a periodic stack of 13 Å of Al₀.₂₅Ga₀.₇₅N(0001), at GaN's r²SCAN lattice in the plane, and 11 Å of amorphous Al₂O₃, of about 3.2 g/cm³. The alloy's Al atoms lie at random, while its band edges are those of an ordered crystal. The channel's two faces have 12 N–Al, 10 Ga–O, 4 Al–O, 3 N–H and 1 Ga–H bonds. The film has just enough oxygen to close every shell. The learned potentials NEP89 and PET-MAD melted the film and cooled it over about 110 ps, with restraints that kept the faces' chosen bonds, the layers and a small dipole, and hindered its crystallising. It was chosen from several such quenches for a clean gap and a weak field in the channel, in r²SCAN, as Al₂O₃ on GaN(0001), whose elements were then changed. r²SCAN made and undid 24 defects in it, to let it settle, and relaxed its atoms and its period. A real interface has many local structures, and this is only one model. The disorder of so small a cell leaves a built-in field of about 0.6 V/nm in the film, in HSE06, which shifts its levels with depth. The Al₂O₃ has partly ordered, following the crystal, with its O in five planes, so it is no true glass, though its band edges are taken as the glass's.", "method": "Plane-wave PAW DFT in our DFT code, with waves that fade out about a cutoff of 510 eV and end at 561, the one k-point (¼, ¼, ¼) and 0.01 eV of Gaussian smearing. A model of springs sketched routes for this step, with its possible partners and the sides from which they meet. A learned potential followed those, and proposed 4 routes. The meta-GGA r²SCAN took a single point at each one's top, and relaxed the ends of the lowest 1, with all atoms free in a fixed lattice. It ran a climbing-image nudged elastic band of five inner images on 1 of them. The screened hybrid HSE06 then relaxed that route's ends and band again. The values in the double range-separated hybrid HISS are single points on HSE06's structures. A charge's periodic images are removed by this study's own solution of Komsa and Pasquarello's model for layered dielectrics. A band edge is the bulk's in the same functional, lined up by the potential in its layer. Every functional's start, top and end were solved with a search for lower electronic states. This is one step at one site of one model, and another mechanism can be lower. The energies have no vibrations, tunnelling or temperature.", "known_errors": "Against 10 measured activation energies of H₂'s reaction with dangling bonds and of the H's loss, with zero-point terms, HSE06 was 0.35 eV off on average (16% of their size). That missed our marks, but beat predicting no change between like cases. The others' mean misses were: HISS 0.36 eV (17%), r²SCAN 0.39 eV (18%). At the Si and Ge of a channel, its barriers counted from H₂ in the gas were on average 0.33 eV too low (21%), and its energies to free an H atom 0.48 eV too high (18%). Some of the measured barriers count from H₂ dissolved in the oxide, which could move that first error by 0.1 eV (6%) either way. Those are all in Si, SiGe, SiC or SiO₂, and no other material's, passivant's or step's energy was checked. In 162 cases drawn at random, a wider search from another seed found a top over 0.1 eV lower in r²SCAN for 11, by up to 1.05 eV (65% of its barrier). In 124 cases, VASP's r²SCAN barrier on the same structures differed by 0.01 eV on average (0.9%).", "conventions": "The reaction energy is the end's less the start's. Each is this route's own local minimum, with the reactants or the products side by side, and their lowest form can lie well under it. Atoms keep their numbers in the clean stack, but for added ones and the site's own H, which follow those, and z runs across the layers. Each near atom is given in one periodic image, so a bond may cross the cell's edge. An IAO charge is an atom's charge in our DFT code's intrinsic atomic orbitals. This thin cell's gap is wider than the bulk's, so it can hold a carrier on atoms that it would leave in a thick layer.", "bonds_in_HSE06": {"broken": ["Al189–H286", "Al209–H286", "O217–Al276", "Al276–H286"], "formed": ["Al189–Al276", "Al209–O261", "O217–H286"]}, "barrier_eV": {"HSE06": 2.35, "HISS": 2.59, "r²SCAN": 2.4}, "reverse_barrier_eV": {"HSE06": 0.28, "HISS": 0.33, "r²SCAN": 0.21}, "reaction_energy_eV": {"HSE06": 2.06, "HISS": 2.26, "r²SCAN": 2.2}, "agreement_of_the_functionals": {"spread_of_the_barrier": "0.24 eV, or 10% of HSE06's barrier", "all_give_the_reaction_energy_one_sign": true}, "paths": {"HSE06": {"distance_along_it_angstrom": [0.0, 0.64, 1.5, 2.16, 2.87, 3.78, 4.61], "uncorrected_energy_eV": [0.0, 0.22, 0.38, 0.93, 2.34, 2.2, 2.05], "lengths_angstrom": {"Al189–Al276": [3.24, 3.24, 3.32, 3.25, 3.02, 2.85, 2.81], "Al189–H286": [1.69, 1.75, 1.89, 2.21, 2.54, 2.94, 3.51], "Al209–O261": [2.57, 2.54, 2.23, 2.16, 2.03, 2.14, 2.25], "Al209–H286": [1.87, 1.93, 1.95, 1.96, 1.89, 2.12, 2.3], "O217–Al276": [1.94, 2.48, 3.05, 3.13, 2.9, 2.97, 2.99], "O217–H286": [2.18, 2.28, 2.31, 1.93, 1.14, 0.96, 0.95], "Al276–H286": [1.82, 1.7, 1.63, 1.62, 1.94, 2.61, 3.35]}}, "r²SCAN": {"distance_along_it_angstrom": [0.0, 0.69, 1.5, 2.26, 3.0, 3.79, 4.63], "uncorrected_energy_eV": [0.0, 0.21, 0.33, 1.01, 2.4, 2.35, 2.18], "lengths_angstrom": {"Al189–Al276": [3.23, 3.24, 3.3, 3.23, 2.98, 2.85, 2.8], "Al189–H286": [1.68, 1.76, 1.87, 2.25, 2.59, 2.93, 3.51], "Al209–O261": [2.57, 2.57, 2.25, 2.17, 2.04, 2.14, 2.24], "Al209–H286": [1.87, 1.91, 1.93, 1.94, 1.9, 2.12, 2.3], "O217–Al276": [1.95, 2.56, 3.06, 3.15, 2.92, 2.98, 3.0], "O217–H286": [2.18, 2.3, 2.32, 1.91, 1.1, 0.97, 0.96], "Al276–H286": [1.82, 1.7, 1.64, 1.63, 2.01, 2.6, 3.36]}}}, "hydrogen's_vibrations_in_r²SCAN": {"moving_atoms_with_all_others_held": ["H286"], "harmonic_modes_per_cm": {"start": [1098, 1228, 1834], "top": [496, 1348, 1687], "end": [461, 907, 3710]}, "note": "The top's unstable mode needs atoms that are held here, so it isn't among these, and the top's zero-point term keeps a mode too many.", "zero_point_energy_to_add_eV": {"barrier": {"H": -0.039, "D": -0.028}, "reverse_barrier": {"H": -0.096, "D": -0.068}, "reaction_energy": {"H": 0.057, "D": 0.04}}}, "rates": {"about": "Estimates as (kT/h) exp(−barrier/kT), with any zero-point term above, and with no entropy or tunnelling. They are for atoms that already lie as at that end, so the supply of a reactant isn't in them. A barrier under 0.15 eV has none, nor has a path with no top between its ends, or an end that is held or that lies over a dip. The isotope ratio is from the harmonic partition functions of the modes above. An error of 0.1 eV is a factor of 18 at 125 °C, and of 6 at 400 °C.", "forward at 125 °C": {"log10_per_second": {"HSE06": -16.3, "HISS": -19.4, "r²SCAN": -17.0}, "spread_in_decades": 3.1, "rate_over_that_with_D_for_every_moving_H": 1.3}, "forward at 400 °C": {"log10_per_second": {"HSE06": -4.2, "HISS": -6.0, "r²SCAN": -4.5}, "spread_in_decades": 1.8, "rate_over_that_with_D_for_every_moving_H": 1.1}, "reverse at 125 °C": {"log10_per_second": {"HSE06": 10.6, "HISS": 10.0}, "spread_in_decades": 0.6, "rate_over_that_with_D_for_every_moving_H": 2.4}, "reverse at 400 °C": {"log10_per_second": {"HSE06": 11.8, "HISS": 11.4}, "spread_in_decades": 0.4, "rate_over_that_with_D_for_every_moving_H": 1.6}}, "electrons_in_HSE06": {"gap of Al₀.₂₅Ga₀.₇₅N, eV": 3.71, "start": {"iao_charges": {"H286": -0.28, "Al276": 1.33, "Al189": 1.19, "Al209": 1.29, "Al196": 1.35, "O217": -0.92}}, "top": {"iao_charges": {"H286": 0.2, "Al276": 0.94, "Al189": 1.1, "Al209": 1.22, "Al196": 1.35, "O217": -0.85}, "localised orbitals over the valence edge of Al₀.₂₅Ga₀.₇₅N": [{"eV": 1.33, "spin": "both", "filling": 1.0, "largest_shares": {"H286": 0.23, "Al276": 0.19, "O217": 0.16, "Al189": 0.08}}]}, "end": {"iao_charges": {"H286": 0.38, "Al276": 0.96, "Al189": 1.02, "Al209": 1.12, "Al196": 1.34, "O217": -0.77}, "localised orbitals over the valence edge of Al₀.₂₅Ga₀.₇₅N": [{"eV": 1.1, "spin": "both", "filling": 1.0, "largest_shares": {"Al276": 0.28, "Al189": 0.16, "Al209": 0.12, "O261": 0.05}}]}}, "ends_in_HSE06": {"start": [{"atom": "H286", "bonds_angstrom": {"Al189": 1.686, "Al276": 1.825, "Al209": 1.874}, "bond_angles_degrees": [97.3, 104.2, 134.7]}, {"atom": "Al276", "bonds_angstrom": {"O153": 1.813, "H286": 1.825, "O154": 1.825, "O206": 1.839, "O217": 1.941}}, {"atom": "Al189", "bonds_angstrom": {"H286": 1.686, "O261": 1.787, "O164": 1.831, "O246": 1.884, "O267": 1.886, "O233": 2.14}}, {"atom": "Al209", "bonds_angstrom": {"O239": 1.801, "O217": 1.807, "O233": 1.827, "O181": 1.828, "H286": 1.874}}, {"atom": "Al196", "bonds_angstrom": {"O181": 1.744, "O153": 1.8, "O152": 1.808, "O163": 1.827}, "bond_angles_degrees": [101.6, 105.3, 107.4, 107.9, 115.6, 117.6]}, {"atom": "O217", "bonds_angstrom": {"Al174": 1.745, "Al209": 1.807, "Al276": 1.941}, "bond_angles_degrees": [94.6, 102.2, 125.0]}], "end": [{"atom": "H286", "bonds_angstrom": {"O217": 0.955}}, {"atom": "Al276", "bonds_angstrom": {"O153": 1.794, "O154": 1.839, "O206": 1.9, "Al189": 2.805}, "bond_angles_degrees": [89.2, 93.5, 103.3, 115.0, 116.7, 138.7]}, {"atom": "Al189", "bonds_angstrom": {"O164": 1.819, "O261": 1.819, "O267": 1.869, "O246": 2.037, "O233": 2.167, "Al209": 2.531, "Al276": 2.805}}, {"atom": "Al209", "bonds_angstrom": {"O239": 1.819, "O181": 1.83, "O217": 1.843, "O233": 1.904, "O261": 2.247, "Al189": 2.531}}, {"atom": "Al196", "bonds_angstrom": {"O181": 1.752, "O153": 1.802, "O152": 1.811, "O163": 1.833}, "bond_angles_degrees": [99.9, 102.8, 106.0, 111.4, 116.8, 118.3]}, {"atom": "O217", "bonds_angstrom": {"H286": 0.955, "Al174": 1.765, "Al209": 1.843}, "bond_angles_degrees": [106.0, 115.9, 130.8]}]}, "near_atoms_in_HSE06_angstrom": {"start": {"H286": [-0.85, -0.9, -1.22], "O217": [0.52, -0.04, 0.25], "Al209": [-0.44, -1.55, 0.49], "Al276": [0.62, 0.08, -1.68], "Al174": [2.24, 0.09, 0.49], "O233": [-1.84, -0.55, 1.11], "O206": [2.39, -0.14, -1.25], "Al189": [-2.47, -0.54, -0.93], "O267": [-2.13, 1.3, -0.72], "Al262": [-2.06, 1.22, 1.17], "O181": [0.45, -2.85, -0.44], "O207": [2.31, 1.81, 0.96], "O170": [-0.85, 2.45, 1.58], "Al178": [0.79, 2.85, 1.03], "O154": [0.04, 1.57, -2.57], "O261": [-2.61, -2.3, -0.66], "O153": [0.71, -1.31, -2.85], "O239": [-0.33, -2.78, 1.81], "O169": [2.96, -1.16, 1.48], "Al196": [0.33, -2.94, -2.17], "O164": [-2.69, -0.15, -2.71], "O205": [1.37, 0.29, 3.47], "O237": [-2.01, 0.84, 3.14], "Al195": [-0.46, 0.32, 4.0], "Al252": [0.33, -4.29, 0.83], "O163": [-1.3, -3.39, -2.88]}, "top, those over 0.1 Å from the start": {"H286": [0.0, 0.0, 0.0], "O217": [0.48, -0.3, 0.99], "Al209": [-0.6, -1.72, 0.5], "Al276": [0.47, 0.1, -1.88], "Al174": [2.15, 0.02, 0.62], "O233": [-1.96, -0.51, 1.12], "O206": [2.2, -0.15, -1.14], "Al189": [-2.34, -0.42, -0.9], "O267": [-2.22, 1.41, -0.7], "Al262": [-2.12, 1.25, 1.25], "O154": [0.01, 1.65, -2.7], "O261": [-2.19, -2.2, -0.69], "O239": [-0.43, -2.9, 1.82], "O205": [1.43, 0.29, 3.56]}, "end, those over 0.1 Å from the start": {"H286": [0.14, 0.28, 1.5], "O217": [0.67, -0.42, 1.13], "Al209": [-0.52, -1.65, 0.44], "Al276": [0.4, 0.0, -1.82], "Al174": [2.28, 0.04, 0.59], "O206": [2.16, -0.17, -1.14], "Al189": [-2.24, -0.45, -0.98], "O267": [-2.16, 1.4, -0.73], "O154": [-0.02, 1.59, -2.65], "O261": [-2.41, -2.23, -0.64], "O153": [0.71, -1.37, -2.93], "O239": [-0.43, -2.87, 1.79], "O169": [3.13, -1.17, 1.52], "O205": [1.44, 0.31, 3.58]}}, "run_times": ["r²SCAN relaxation in our DFT code (285 atoms): 55 s on 16 vCPUs (AMD EPYC).", "r²SCAN single point with a search for lower states in our DFT code, 4 runs (285 atoms): 111 to 398 s each on 16 vCPUs (AMD EPYC, Intel Xeon, Intel Xeon 6975P-C).", "sketches of the reaction's routes from a model of springs: 6 s on 2 vCPUs (AMD EPYC).", "searches for saddles and their ends with a learned potential, and not DFT (285 atoms): 100 s on one shared H100.", "r²SCAN single point in our DFT code, 4 runs (285 atoms): 86 to 152 s each on 16 vCPUs (AMD EPYC 9755, Intel Xeon).", "r²SCAN relaxation of a reaction's end in our DFT code, 2 runs (285 atoms): 101 to 122 s each on 16 vCPUs (AMD EPYC 9R45).", "r²SCAN elastic band in our DFT code (285 atoms): 1,253 s on 16 vCPUs (Intel Xeon).", "HSE06 relaxation in our DFT code (285 atoms): 322 s on 16 vCPUs (AMD EPYC).", "HSE06 single point with a search for lower states in our DFT code (285 atoms): 36 s on one H200.", "HSE06 relaxation of a reaction's end in our DFT code, 2 runs (285 atoms): 498 to 582 s each on 16 vCPUs (Intel Xeon).", "HSE06 elastic band in our DFT code (285 atoms): 3,045 s on 32 vCPUs (Intel Xeon).", "HSE06 single point with a search for lower states in our DFT code, 3 runs (285 atoms): 36 to 37 s each on one H100.", "HISS single point with a search for lower states in our DFT code, 3 runs (285 atoms): 51 to 54 s each on one H100.", "HISS single point with a search for lower states in our DFT code (285 atoms): 59 s on one H200.", "r²SCAN displacements of hydrogen in our DFT code, 3 runs (285 atoms): 366 to 516 s each on 16 vCPUs (Intel Xeon)."]}